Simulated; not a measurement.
{"formula": "CaScMgPt2", "space_group": "I-4m2", "property": "relaxed structure and formation energy", "method": {"name": "r²SCAN", "program": "our DFT code", "known_error": "On alloys and other crystals with few anions or none in our tests, it missed measured formation enthalpies by 0.05 eV per atom and volumes by 1.5% on average. Its competing phases and elements may have used any of our builds. Put on one zero, their energies agreed within 0.13 meV per atom in nine of ten, but about one magnetic run in fifty ended in another state."}, "notes": ["A learned potential took the relaxation's first steps, and DFT finished it. No distortion of lower symmetry was looked for, except any that an order of spins or orbitals brings, so the crystal may be unstable against one.", "The values with spin–orbit coupling rest on a further run, with no atom moved. All the others leave it out. In our tests on six compounds, our DFT code and VASP differed by 0.01 eV per atom on average in the coupling's effect on the formation energy.", "The hull is built from a list of measured and predicted phases of these elements, in the same method. Most of those were relaxed by a learned potential and then loosely by DFT, which in a few left the potential's cell as it was.", "In our tests the cohesive energies of 22 transition metals missed by 0.4 eV per atom on average, and a compound carries its elements' errors in proportion.", "The states at the Fermi level are averaged over about 0.1 eV.", "Our list of phases has no other structure of this formula, so none was compared."], "values": {"formation_energy_eV_per_atom": -0.976, "energy_above_hull_meV_per_atom": 75, "cohesive_energy_eV_per_atom": 4.81, "band_gap_eV": 0.0, "states_at_fermi_level_per_eV_per_atom": 0.41, "unenhanced_sommerfeld_coefficient_mJ_per_K2_per_mol_of_atoms": 0.97, "density_g_per_cm3": 7.76, "volume_Å3_per_atom": 21.37, "magnetic_order": "none", "formation_energy_with_spin_orbit_eV_per_atom": -0.949, "band_gap_with_spin_orbit_eV": 0.0, "states_at_fermi_level_with_spin_orbit_per_eV_per_atom": 0.44, "dimensions_of_bonding": 3, "is_polar": false, "nearest_neighbours_Å": {"Pt–Pt": 2.62, "Mg–Pt": 2.68, "Sc–Pt": 2.68, "Ca–Pt": 3.29}, "neighbours": {"Ca": "8 Pt at 3.29 Å, 4 Sc at 3.63 Å and 4 Mg at 3.63 Å", "Sc": "4 Pt at 2.68 Å, 4 Mg at 3.01 Å and 4 Ca at 3.63 Å [distorted cuboctahedron]", "Mg": "4 Pt at 2.68 Å, 4 Sc at 3.01 Å and 4 Ca at 3.63 Å [distorted cuboctahedron]", "Pt": "1 Pt at 2.62 Å, 2 Sc at 2.68 Å, 2 Mg at 2.68 Å and 4 Ca at 3.29 Å"}, "lowest_mixture_of_other_formulas": [{"formula": "CaMgPt", "space_group": "Pnma", "share_of_atoms": 0.6, "formation_energy_eV_per_atom": -0.872, "structure_is_by_analogy": true}, {"formula": "ScPt", "space_group": "Cmcm", "share_of_atoms": 0.4, "formation_energy_eV_per_atom": -1.32, "structure_is_from": "OQMD"}], "energy_above_that_mixture_meV_per_atom": 75}, "structure": {"cell": {"a": 4.26, "c": 11.773}, "sites": [["Ca", "2a", 0, 0, 0], ["Sc", "2c", 0, 0.5, 0.25], ["Mg", "2d", 0, 0.5, 0.75], ["Pt", "4e", 0, 0, 0.3886]], "relaxed_in": "r²SCAN", "before_relaxation": {"source": "a calculated one from the Alexandria database", "space_group": "I-4m2", "cell": {"a": 4.275, "c": 11.882}, "sites": [["Ca", "2a", 0, 0, 0], ["Sc", "2c", 0, 0.5, 0.25], ["Mg", "2d", 0, 0.5, 0.75], ["Pt", "4e", 0, 0, 0.3885]]}}, "notes_on_the_results": {"notes": ["The formation energy is relative to fcc Ca, hcp Sc (ferromagnetic in r²SCAN, unlike the real metal; the moments lower that metal by about 40 meV per Sc atom), hcp Mg and fcc Pt.", "The ScPt in the mixture lies 15 meV per atom below a measured form, which is in space group Pm-3m (COD 1523662).", "No lower state came from starting with parallel or opposed spins."]}, "run_times": {"relaxation_and_ground_state": ["The learned potential PET-MAD, first guess at the structure, which DFT may not use (5 atoms): 9 s on 4 vCPUs (Intel Xeon).", "Our DFT code, r²SCAN single point, 8 runs: from 8 s (5 atoms, 288 k-points, light settings) to 49 s (10 atoms, 144 k-points, spin-polarised, light settings) on 4 vCPUs (Intel Xeon), summing to 2.5 min.", "Our DFT code, r²SCAN single point (10 atoms, 144 k-points, spin-polarised, light settings): 10 s on 16 vCPUs (Intel Xeon).", "Our DFT code, r²SCAN relaxation, 2 runs (5 atoms): 17 s (400 k-points, 5 steps) and 28 s (864 k-points, 4 steps) on 4 vCPUs (Intel Xeon).", "Our DFT code, r²SCAN single point with band energies (5 atoms, 400 k-points, bands at 184 k-points): 22 s on 4 vCPUs (Intel Xeon).", "Our DFT code, r²SCAN single point with density of states (5 atoms, 243 k-points, 1,944-point k-mesh for the density of states): 37 s on 4 vCPUs (Intel Xeon).", "Our DFT code, r²SCAN+SOC single point with density of states (5 atoms, 243 k-points, 1,944-point k-mesh for the density of states): 16 s on 16 vCPUs (AMD EPYC).", "Together these used 25 vCPU-minutes."]}}